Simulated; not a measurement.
{"formula": "Ag2GaAlO4", "space_group": "I-4", "property": "lattice thermal conductivity", "of": {"temperature_K": 300}, "method": {"name": "the phonons' Boltzmann equation with three-phonon, four-phonon and isotope scattering, and wave-like tunnelling between branches, on forces from r²SCAN", "program": "The DFT code, phono3py 4.13 and FourPhonon 1.3, with our own scripts for the force constants", "known_error": "In our test of r²SCAN near 300 K on 7 crystals with such strongly damped phonons, it was typically a factor of 1.4 from the measured value, and mostly too low."}, "notes": ["Ga and Al are ordered here on sites with like surroundings, over which a real sample may mix them at random. The conductivity is the ordered model's. Scattering by disorder is left out, so the disordered alloy's may be several times lower, above all where it mixes unlike masses.", "The conductivity is a mean over directions, for the perfect lattice as it is at 0 K, whether or not that survives to this temperature.", "The force constants were fitted to the forces in 178 randomly displaced supercells, with Born charges found by perturbation theory with r²SCAN.", "The strongest bonds set the cubic forces' share, which says little of a loosely held atom.", "The carriers' medians are weighted by the heat that each mode carries, and that of the free path needn't be the product of the other two. These medians follow whichever modes still carry the heat, so more scattering can raise them.", "Branches are counted from the lowest at each wavevector.", "The phonons' mesh has 1,134 wavevectors, and a listed mode's share of the heat is that of all its equivalent wavevectors together. The modes nearest Γ also stand for the longer waves that the mesh misses, so their shares, and those of the lowest frequencies, depend on the mesh. The four-phonon rates are sampled at random, so the lifetime and share of a mode that is scattered mostly that way can be far off.", "Tunnelling between branches is in the conductivity, and is left out of the shares of the heat and of the medians.", "An element's sites are numbered in the order in which the structure lists them.", "Wavevectors q are in the reciprocal axes of the conventional cell.", "The remaining notes are on the crystal's structure and ground state.", "r²SCAN puts Cu's and Ag's filled d levels too high, so such a compound's gap is typically 0.8 to 1.5 eV too narrow, and can close."], "caution": "Some of these results are doubtful; see the notes after them.", "values": {"conductivity_W_per_m_K": 0.99, "conductivity_by_axis_W_per_m_K": {"a": 1.1, "b": 1.1, "c": 0.84}, "isotopically_pure_conductivity_W_per_m_K": 0.99, "conductivity_in_100_nm_grains_W_per_m_K": 0.93, "conductivity_by_axis_within_one_100_nm_grain_W_per_m_K": {"a": 1.0, "b": 1.0, "c": 0.78}, "frequency_below_which_heat_is_carried_in_100_nm_grains_cm-1": {"50%": 63, "90%": 272}, "percent_of_heat_by_the_lowest_three_branches_in_100_nm_grains": 47, "lattice_thermal_diffusivity_mm2_per_s": 0.4, "isochoric_heat_capacity_MJ_per_m3_K": 2.46, "heat_carriers": {"median_free_path_nm": 1.9, "median_speed_km_per_s": 1.7, "median_lifetime_ps": 1.5, "percent_of_heat_capacity_that_carries_half_the_heat": 3.5}, "frequency_below_which_heat_is_carried_cm-1": {"50%": 58, "90%": 262}, "percent_of_heat_by_frequency_cm-1": {"0 to 50": 46, "50 to 100": 23, "100 to 150": 10, "150 to 200": 7, "200 to 250": 3, "250 to 300": 5, "300 to 350": 2, "over 350": 3}, "percent_of_heat_by_branch": {"1": 15, "2": 19, "3": 17, "4": 5, "5": 6, "6": 6, "7 to 24": 33}, "modes_that_carry_the_most_heat": [{"branch": 3, "at": "q = (1/9, 0, 0)", "equivalent_wavevectors": 4, "frequency_cm-1": 37, "speed_km_per_s": 4.2, "lifetime_ps": 5.5, "percent_of_heat": 4.0}, {"branch": 3, "at": "q = (0, 0, 1/7)", "equivalent_wavevectors": 2, "frequency_cm-1": 26, "speed_km_per_s": 4.1, "lifetime_ps": 16, "percent_of_heat": 3.8}, {"branch": 2, "at": "q = (1/9, 0, 0)", "equivalent_wavevectors": 4, "frequency_cm-1": 15, "speed_km_per_s": 2.0, "lifetime_ps": 22, "percent_of_heat": 3.4}, {"branch": 2, "at": "q = (1/9, 0, 1/7)", "equivalent_wavevectors": 8, "frequency_cm-1": 21, "speed_km_per_s": 2.2, "lifetime_ps": 11, "percent_of_heat": 3.1}, {"branch": 3, "at": "q = (1/9, 0, 1/7)", "equivalent_wavevectors": 8, "frequency_cm-1": 41, "speed_km_per_s": 3.5, "lifetime_ps": 3.9, "percent_of_heat": 3.0}, {"branch": 1, "at": "q = (1/9, 0, 0)", "equivalent_wavevectors": 4, "frequency_cm-1": 10, "speed_km_per_s": 2.0, "lifetime_ps": 12, "percent_of_heat": 1.9}, {"branch": 1, "at": "q = (1/9, 0, 1/7)", "equivalent_wavevectors": 8, "frequency_cm-1": 15, "speed_km_per_s": 1.5, "lifetime_ps": 9.4, "percent_of_heat": 1.4}, {"branch": 2, "at": "q = (1/9, 0, 2/7)", "equivalent_wavevectors": 8, "frequency_cm-1": 26, "speed_km_per_s": 2.1, "lifetime_ps": 6.3, "percent_of_heat": 1.4}], "heat_capacity_weighted_anharmonic_linewidth_percent_of_frequency": 6.5, "cubic_forces_at_classical_thermal_displacements_percent_of_harmonic": 19, "four_phonon_percent_of_heat_carrying_phonons_scattering": 40, "tunnelling_percent_of_conductivity": 29}, "structure": {"cell": {"a": 5.042, "c": 8.234}, "sites": [["Ag", "2a", 0, 0, 0], ["Ag", "2c", 0, 0.5, 0.25], ["Ga", "2b", 0, 0, 0.5], ["Al", "2d", 0, 0.5, 0.75], ["O", "8g", 0.1529, 0.2563, 0.6285]], "relaxed_in": "r²SCAN", "starting_structure": "a calculated one from the Alexandria database"}, "ground_state": {"method": "r²SCAN", "program": "dft", "energy_above_hull_meV_per_atom": 90, "magnetic_order": "none"}, "notes_on_the_results": {"notes": ["The conductivity would be 76% higher without four-phonon scattering, and unchanged in the relaxation-time approximation.", "Our own correction for the longest sound waves, which phono3py's mesh samples poorly, gives 7% of the conductivity.", "The grains' walls are taken to scatter every phonon. The conductivity in grains includes 0.29 W/(m K) of tunnelling, which was calculated again with the walls' scattering added to the modes' widths. The values by axis within one grain include tunnelling.", "Tunnelling isn't calculated again for the mean values without four-phonon scattering and with one isotope of each element, but is held at 0.29 W/(m K).", "By the fitted force constants, the lowest optical mode at Γ is 53 cm⁻¹, moving the atoms mostly along c, with 98% of its kinetic energy on Ag (57% on Ag2 and 41% on Ag1); and the lowest mode of the waves that double the cell, at q = (1/2, 0, 1/2), is 29 cm⁻¹, moving the atoms mostly along c, with 77% of its kinetic energy on Ag (43% on Ag2 and 34% on Ag1). Under 40 cm⁻¹ the fit can be off by tens of cm⁻¹, and can hide a weak instability. A mode can be low because its atoms are heavy, so these shares needn't show which atom is held most loosely.", "At 300 K its phonons are strongly damped. Heat then also shifts their frequencies, which is left out, and can change the value by a third or more.", "A separate calculation of its harmonic spectrum, by frozen waves, found no imaginary mode at its own wavevectors."]}, "run_times": {"this_property": ["Drawing of randomly displaced supercells: 1 s on 4 vCPUs (Intel Xeon).", "r²SCAN single point, 158 runs: from 11 s (24 atoms, 16 k-points) to 40 s (40 atoms, 12 k-points) on 4 vCPUs (AMD EPYC), summing to 54 min.", "r²SCAN single point, 24 runs: from 9 s (24 atoms, 50 k-points) to 18 s (40 atoms, 16 k-points) on 16 vCPUs, summing to 4.7 min.", "r²SCAN DFPT permittivity and Born charges with their ground state (8 atoms, 6×6×6 k-mesh, further k-points of its own for the field's response): 38 s on 16 vCPUs (AMD EPYC).", "phono3py and FourPhonon, phonon Boltzmann transport with three-phonon scattering and randomly sampled four-phonon processes, after a fit of force constants to given forces (8 atoms, 1,134 three-phonon q-points): 2.5 min on 16 vCPUs (AMD EPYC).", "Together these used 5.7 vCPU-hours."]}}